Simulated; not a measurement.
{"formula": "Hf2ZrGa", "space_group": "P4/mmm", "property": "plasma frequency and Fermi velocity", "method": {"name": "r²SCAN", "program": "The DFT code and BoltzTraP2 26.3.1", "known_error": "In our tests on 28 metals, its plasma frequencies missed the measured ones by 13% in the median and were mostly too high, most of all in the magnets Fe and FeSn, at 1.7 and 2.6 times the measured."}, "notes": ["BoltzTraP2 interpolated the bands from 576 irreducible k-points. The sums over the Fermi surface are at 300 K, without spin–orbit coupling. The plasma frequency is Drude's, unscreened. All electrons are taken to have one mean free path λ, which isn't calculated. Correlations that make electrons heavier are left out."], "structure": {"cell": {"a": 4.307, "c": 4.318}, "sites": [["Hf", "2e", 0, 0.5, 0.5], ["Zr", "1a", 0, 0, 0], ["Ga", "1c", 0.5, 0.5, 0]], "relaxed_in": "r²SCAN", "starting_structure": "a calculated one from the Alexandria database"}, "values": {"plasma_frequency_eV": 4.04, "rms_fermi_velocity_1e5_m_per_s": 4.23, "resistivity_times_mean_free_path_1e-16_ohm_m2": 13.0, "lowest_plasma_frequency_eV": 3.96, "highest_plasma_frequency_eV": 4.2, "resistivity_times_mean_free_path_along_best_axis_1e-16_ohm_m2": 12.2, "resistivity_times_mean_free_path_along_worst_axis_1e-16_ohm_m2": 13.5}, "ground_state": {"method": "r²SCAN", "program": "dft", "energy_above_hull_meV_per_atom": 93, "magnetic_order": "none"}, "notes_on_the_results": {"notes": ["The plasma frequency is 3.96 eV in the ab plane and 4.20 along c, with a root mean square of 4.04. On their own k-mesh, these sums have 0.70 states per eV and atom at the Fermi level.", "The resistivity times λ is 13.5 × 10⁻¹⁶ Ω m² in the ab plane and 12.2 along c, with a harmonic mean of 13.0."]}, "run_times": {"this_property": ["r²SCAN single point with band energies, 5 runs (4 atoms, 588 k-points): from 10 s (bands at 100 k-points) to 20 s (bands at 320 k-points) on 4 vCPUs (AMD EPYC), summing to 72 s.", "BoltzTraP2, band interpolation and Boltzmann transport, 3 runs (4 atoms, 4 bands): from 5 s (100 irreducible k-points) to 9 s (576 irreducible k-points) on 4 vCPUs (AMD EPYC), summing to 20 s.", "Together these used 6.1 vCPU-minutes."]}}